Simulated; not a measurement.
{"formula": "YZr2Ti2", "space_group": "P4/mbm", "property": "relaxed structure and formation energy", "method": {"name": "r²SCAN", "program": "dft", "known_error": "On alloys and other crystals with few anions or none in our tests, it missed measured formation enthalpies by 0.05 eV per atom and volumes by 1.5% on average. Its competing phases and elements may have used any of our builds. Put on one zero, their energies agreed within 0.13 meV per atom in nine of ten, but about one magnetic run in fifty ended in another state."}, "notes": ["A learned potential took the relaxation's first steps, and DFT finished it. No distortion of lower symmetry was looked for, except any that an order of spins or orbitals brings, so the crystal may be unstable against one.", "The hull is built from a list of measured and predicted phases of these elements, in the same method. Most of those were relaxed by a learned potential and then loosely by DFT, which in a few left the potential's cell as it was.", "In our tests the cohesive energies of 22 transition metals missed by 0.4 eV per atom on average, and a compound carries its elements' errors in proportion.", "The states at the Fermi level are averaged over about 0.1 eV.", "Our list of phases has no other structure of this formula, so none was compared."], "caution": "Some of these results are doubtful; see the notes after them.", "values": {"formation_energy_eV_per_atom": 0.12, "energy_above_hull_meV_per_atom": 120, "cohesive_energy_eV_per_atom": 4.85, "band_gap_eV": 0.0, "states_at_fermi_level_per_eV_per_atom": 1.02, "unenhanced_sommerfeld_coefficient_mJ_per_K2_per_mol_of_atoms": 2.41, "density_g_per_cm3": 5.33, "volume_Å3_per_atom": 22.86, "magnetic_order": "antiferromagnetic", "kind_of_order_is_decided_in_this_method": true, "net_moment_μB_per_formula_unit": 0.0, "dimensions_of_bonding": 3, "is_polar": false, "nearest_neighbours_Å": {"Ti–Ti": 2.82, "Zr–Ti": 2.95, "Y–Ti": 3.26}, "neighbours": {"Y": "4 Ti at 3.26 Å, 2 Y at 3.39 Å and 8 Zr at 3.49 Å", "Zr": "6 Ti (4 at 2.95 and 2 at 2.97 Å), 2 Zr at 3.39 Å and 4 Y at 3.49 Å", "Ti": "3 Ti (1 at 2.82 and 2 at 3.39 Å), 6 Zr (4 at 2.95 and 2 at 2.97 Å) and 2 Y at 3.26 Å"}, "lowest_mixture_of_other_formulas": [{"formula": "Ti", "share_of_atoms": 0.4}, {"formula": "Zr", "share_of_atoms": 0.4}, {"formula": "Y", "share_of_atoms": 0.2}], "energy_above_that_mixture_meV_per_atom": 120}, "structure": {"cell": {"a": 8.207, "c": 3.393}, "sites": [["Y", "2a", 0, 0, 0], ["Zr", "4h", 0.168, 0.668, 0.5], ["Ti", "4g", 0.3784, 0.8784, 0]], "relaxed_in": "r²SCAN", "before_relaxation": {"source": "a calculated one from the Alexandria database", "space_group": "P4/mbm", "cell": {"a": 8.13, "c": 3.434}, "sites": [["Y", "2a", 0, 0, 0], ["Zr", "4h", 0.1669, 0.6669, 0.5], ["Ti", "4g", 0.3775, 0.8775, 0]]}}, "notes_on_the_results": {"notes": ["The formation energy is relative to hcp Y (ferromagnetic in r²SCAN, unlike the real metal; the moments lower that metal by about 40 meV per Y atom), ω-Zr (lower in r²SCAN than its usual form) and ω-Ti (lower in r²SCAN than its usual form).", "DFT often gives a metal weak moments that the real one lacks, so this one's may not be real."]}, "run_times": {"relaxation_and_ground_state": ["The learned potential PET-MAD, first guess at the structure, which DFT may not use (10 atoms): 11 s on 4 vCPUs (AMD EPYC).", "r²SCAN single point, 8 runs (10 atoms): from 13 s (192 k-points, light settings) to 39 s (192 k-points, spin-polarised, light settings) on 4 vCPUs (Intel Xeon), summing to 3.5 min.", "r²SCAN single point, 6 runs (spin-polarised): from 14 s to 86 s (both of those: 10 atoms, 192 k-points, light settings) on 16 vCPUs (Intel Xeon), summing to 3.2 min.", "r²SCAN relaxation, 5 runs (10 atoms, 192 k-points, spin-polarised): from 11 s (5 steps) to 56 s (7 steps) on 16 vCPUs, summing to 2.5 min.", "r²SCAN single point with band energies (10 atoms, 400 k-points, bands at 163 k-points, spin-polarised): 48 s on 16 vCPUs (Intel Xeon).", "Together these used 2.0 vCPU-hours."]}}